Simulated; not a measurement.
{"step": "H in the O vacancy + H on a nearby anion → the vacancy + H₂, in a cell of charge +2", "site": "a vacancy of O", "place": "1.2 Å into the amorphous ZrO₂ from interface 1, amorphous ZrO₂ under amorphous SiO₂", "stack": "amorphous ZrO₂ on amorphous SiO₂", "series": ["the reactions of one O vacancy (at O222, a vacancy of O) in a stack of amorphous ZrO₂ on amorphous SiO₂, by the reagent", "H in the O vacancy + H on a nearby anion → the vacancy + H₂, in a cell of charge +2, at the vacancy that O222 leaves in a stack of amorphous HfO₂ on amorphous SiO₂, and in stacks of the same bonding, by the share of Zr among Hf and Zr"], "model": "The clean cell has 225 atoms and is 11.0 × 11.0 Å in the plane. It repeats 12 Å of amorphous ZrO₂ and 12 Å of amorphous SiO₂, with no vacuum. The periodic stack has 12 Å of amorphous ZrO₂ and 12 Å of amorphous SiO₂, with two abrupt interfaces and no hydrogen. Both glasses were melted and quenched together, with walls to keep their cations from mixing, on the learned potential NEP89, and then annealed on the learned potential PET-MAD, while a restraint kept the layers from polarising along the normal. This one was chosen from 12 that r²SCAN relaxed, by their energies, gaps, built-in fields and odd coordinations. It was made with Hf, of which Zr then replaced all. r²SCAN aged it by keeping whichever of 483 local disturbances lowered it, and relaxed its atoms and its period at a fixed area. It is one model of many possible local structures.", "method": "Plane-wave PAW DFT in our DFT code, with waves that fade out about a cutoff of 510 eV and end at 561, the one k-point (¼, ¼, ¼) and 0.01 eV of Gaussian smearing. A model of springs sketched routes for this step, with its possible partners and the sides from which they meet. A learned potential followed those, and proposed 4 routes. The meta-GGA r²SCAN took a single point at each one's top, and relaxed the ends of each, with all atoms free in a fixed lattice. It ran a climbing-image nudged elastic band of five inner images on 2 of them, and the one with about the lowest top is given, with a preference for the named bonds and for low ends. The screened hybrid HSE06 then relaxed that route's ends and band again. The values in the double range-separated hybrid HISS are single points on HSE06's structures. A charge's periodic images are removed by this study's own solution of Komsa and Pasquarello's model for layered dielectrics. A band edge is the bulk's in the same functional, lined up by the potential in its layer. Every functional's start, top and end were solved with a search for lower electronic states. This is one step at one site of one model, and another mechanism can be lower. The energies have no vibrations, tunnelling or temperature.", "known_errors": "Against 10 measured activation energies of H₂'s reaction with dangling bonds and of the H's loss, with zero-point terms, HSE06 was 0.35 eV off on average (16% of their size). That missed our marks, but beat predicting no change between like cases. The others' mean misses were: HISS 0.36 eV (17%), r²SCAN 0.39 eV (18%). At the Si and Ge of a channel, its barriers counted from H₂ in the gas were on average 0.33 eV too low (21%), and its energies to free an H atom 0.48 eV too high (18%). Some of the measured barriers count from H₂ dissolved in the oxide, which could move that first error by 0.1 eV (6%) either way. Those are all in Si, SiGe, SiC or SiO₂, and no other material's, passivant's or step's energy was checked. In 162 cases drawn at random, a wider search from another seed found a top over 0.1 eV lower in r²SCAN for 11, by up to 1.05 eV (65% of its barrier). In 124 cases, VASP's r²SCAN barrier on the same structures differed by 0.01 eV on average (0.9%).", "notes": ["In HSE06 and r²SCAN the program warned that an end may lie above its minimum, which would make the barrier from it too low.", "In HSE06 the path passes a well of at least 0.24 eV, so it is more than one step, and only one of its tops was climbed.", "The two paths differ in whether Zr39–O105 and Zr24–O77 change, so some of the functionals' spread may come from that."], "conventions": "The reaction energy is the end's less the start's. Each is this route's own local minimum, with the reactants or the products side by side, and their lowest form can lie well under it. Atoms keep their numbers in the clean stack, but for added ones and the site's own H, which follow those, and z runs across the layers. Each near atom is given in one periodic image, so a bond may cross the cell's edge. An IAO charge is an atom's charge in our DFT code's intrinsic atomic orbitals. This thin cell's gap is wider than the bulk's, so it can hold a carrier on atoms that it would leave in a thick layer.", "bonds_in_HSE06": {"broken": ["Zr20–H226", "Zr24–H226", "Zr39–O105", "O162–H227"], "formed": ["H226–H227"]}, "barrier_eV": {"HSE06": 0.58, "HISS": 0.67, "r²SCAN": 0.48}, "reverse_barrier_eV": {"HSE06": 1.16, "HISS": 1.22, "r²SCAN": 1.15}, "reaction_energy_eV": {"HSE06": -0.58, "HISS": -0.55, "r²SCAN": -0.67}, "agreement_of_the_functionals": {"spread_of_the_barrier": "0.19 eV, or 33% of HSE06's barrier", "all_give_the_reaction_energy_one_sign": true}, "paths": {"HSE06": {"distance_along_it_angstrom": [0.0, 2.36, 4.34, 8.06, 12.18, 14.15, 17.83], "uncorrected_energy_eV": [0.0, 0.56, -0.38, -0.54, -0.3, -0.41, -0.55], "lengths_angstrom": {"Zr20–H226": [1.99, 2.96, 3.89, 3.42, 3.86, 3.71, 3.46], "Zr24–H226": [2.0, 1.95, 3.21, 3.98, 3.35, 3.16, 4.07], "Zr39–O105": [2.51, 2.74, 2.78, 2.83, 2.75, 2.81, 2.85], "Zr40–H226": [3.53, 3.0, 2.27, 3.43, 2.34, 2.32, 3.44], "O162–H227": [0.97, 0.99, 2.03, 4.1, 2.05, 2.09, 4.17], "H226–H227": [2.38, 1.61, 0.76, 0.74, 0.76, 0.75, 0.74]}}, "r²SCAN": {"distance_along_it_angstrom": [0.0, 2.06, 3.72, 5.77, 7.63, 9.75, 12.02], "uncorrected_energy_eV": [0.0, 0.51, -0.01, -0.43, -0.48, -0.57, -0.61], "lengths_angstrom": {"Zr20–H226": [1.99, 2.97, 3.86, 3.75, 3.68, 2.83, 3.55], "Zr24–O77": [2.8, 3.26, 2.81, 2.39, 3.22, 3.3, 3.23], "Zr24–H226": [2.01, 1.98, 2.33, 3.41, 3.12, 2.74, 4.27], "Zr40–H226": [3.5, 2.98, 3.47, 2.36, 2.28, 2.98, 3.46], "O162–H227": [0.97, 1.01, 1.87, 2.07, 2.01, 2.83, 4.3], "H226–H227": [2.32, 1.45, 0.76, 0.75, 0.75, 0.75, 0.74]}}}, "hydrogen's_vibrations_in_r²SCAN": {"moving_atoms_with_all_others_held": ["H226", "H227"], "harmonic_modes_per_cm": {"start": [567, 931, 1073, 1254, 1338, 3526], "top": [631, 777, 995, 1040, 1291, 2835], "end": [143, 266, 350, 416, 493, 4414]}, "note": "The top's unstable mode needs atoms that are held here, so it isn't among these, and the top's zero-point term keeps a mode too many.", "zero_point_energy_to_add_eV": {"barrier": {"H": -0.07, "D": -0.049}, "reverse_barrier": {"H": 0.092, "D": 0.065}, "reaction_energy": {"H": -0.162, "D": -0.114}}}, "rates": {"about": "Estimates as (kT/h) exp(−barrier/kT), with any zero-point term above, and with no entropy or tunnelling. They are for atoms that already lie as at that end, so the supply of a reactant isn't in them. A barrier under 0.15 eV has none, nor has a path with no top between its ends, or an end that is held or that lies over a dip. The isotope ratio is from the harmonic partition functions of the modes above. An error of 0.1 eV is a factor of 18 at 125 °C, and of 6 at 400 °C.", "forward at 125 °C": {"log10_per_second": {"HSE06": 6.5, "HISS": 5.3, "r²SCAN": 7.7}, "spread_in_decades": 2.4, "rate_over_that_with_D_for_every_moving_H": 1.7}, "forward at 400 °C": {"log10_per_second": {"HSE06": 9.3, "HISS": 8.7, "r²SCAN": 10.1}, "spread_in_decades": 1.4, "rate_over_that_with_D_for_every_moving_H": 1.3}, "reverse at 125 °C": {"log10_per_second": {"HSE06": -2.9, "HISS": -3.7, "r²SCAN": -2.8}, "spread_in_decades": 0.9, "rate_over_that_with_D_for_every_moving_H": 0.9}, "reverse at 400 °C": {"log10_per_second": {"HSE06": 3.8, "HISS": 3.3, "r²SCAN": 3.8}, "spread_in_decades": 0.5, "rate_over_that_with_D_for_every_moving_H": 1.1}}, "electrons_in_HSE06": {"gap of amorphous ZrO₂, eV": 5.06, "start": {"iao_charges": {"H226": -0.24, "H227": 0.43, "Zr24": 1.55, "Zr40": 1.73, "Zr20": 1.54, "O162": -0.79}, "localised orbitals over the valence edge of amorphous ZrO₂": [{"eV": 0.04, "spin": "both", "filling": 1.0, "largest_shares": {"H226": 0.43, "O80": 0.1, "O72": 0.07}}]}, "top": {"iao_charges": {"H226": -0.31, "H227": 0.38, "Zr24": 1.53, "Zr40": 1.73, "Zr20": 1.62, "O162": -0.81}, "localised orbitals over the valence edge of amorphous ZrO₂": [{"eV": 0.06, "spin": "both", "filling": 1.0, "largest_shares": {"H226": 0.52, "O80": 0.08}}, {"eV": 4.99, "spin": "both", "filling": 0.0, "largest_shares": {"Zr24": 0.1, "Zr20": 0.09, "Zr1": 0.07, "Zr3": 0.06}}]}, "end": {"iao_charges": {"H226": -0.03, "H227": 0.03, "Zr24": 1.68, "Zr40": 1.75, "Zr20": 1.6, "O162": -0.86}}}, "ends_in_HSE06": {"start": [{"atom": "H226", "bonds_angstrom": {"Zr20": 1.991, "Zr24": 2.004}, "bond_angles_degrees": [103.7]}, {"atom": "H227", "bonds_angstrom": {"O162": 0.971}}, {"atom": "Zr24", "bonds_angstrom": {"H226": 2.004, "O72": 2.031, "O195": 2.04, "O80": 2.1, "O191": 2.169, "O162": 2.271, "O161": 2.38}}, {"atom": "Zr40", "bonds_angstrom": {"O46": 1.994, "O50": 2.035, "O114": 2.071, "O198": 2.177, "O209": 2.288, "O207": 2.472}}, {"atom": "Zr20", "bonds_angstrom": {"H226": 1.991, "O106": 2.148, "O69": 2.169, "O80": 2.179, "O91": 2.204, "O195": 2.235, "O109": 2.286, "O50": 2.415}}, {"atom": "O162", "bonds_angstrom": {"H227": 0.971, "Si154": 1.692, "Zr24": 2.271}, "bond_angles_degrees": [101.4, 108.2, 141.1]}], "end": [{"atom": "H226", "bonds_angstrom": {"H227": 0.743}}, {"atom": "H227", "bonds_angstrom": {"H226": 0.743}}, {"atom": "Zr24", "bonds_angstrom": {"O162": 1.976, "O72": 1.993, "O80": 2.066, "O191": 2.115, "O195": 2.192, "O161": 2.515}}, {"atom": "Zr40", "bonds_angstrom": {"O46": 1.984, "O50": 2.041, "O114": 2.108, "O198": 2.185, "O209": 2.259, "O207": 2.404}}, {"atom": "Zr20", "bonds_angstrom": {"O106": 2.008, "O80": 2.078, "O69": 2.107, "O91": 2.156, "O195": 2.192, "O109": 2.196, "O50": 2.698}}, {"atom": "O162", "bonds_angstrom": {"Si154": 1.608, "Zr24": 1.976}, "bond_angles_degrees": [148.9]}]}, "near_atoms_in_HSE06_angstrom": {"start": {"H227": [0.8, 0.0, 0.69], "O162": [0.4, -0.75, 0.23], "H226": [1.95, 0.62, -1.3], "Si154": [-0.8, -1.4, 1.22], "Zr24": [2.09, -1.37, -1.15], "O197": [-0.48, -0.62, 2.56], "O114": [-1.51, 0.86, -1.71], "O207": [-2.26, 1.45, 0.71], "O80": [0.8, -0.79, -2.7], "Zr40": [-0.9, 2.69, -0.94], "O44": [-2.29, -1.24, 0.7], "O72": [3.23, -0.64, 0.36], "O46": [0.22, 3.09, 0.66], "Zr3": [-1.12, -0.59, -3.27], "O206": [-0.53, -2.96, 1.31], "O49": [1.87, 1.74, 2.1], "O191": [0.88, -3.16, -1.34], "O50": [0.67, 2.7, -2.23], "Si125": [1.2, 3.22, 1.93], "O195": [3.32, -0.73, -2.65], "Zr20": [1.99, 0.95, -3.26], "O209": [-2.48, 4.18, -0.22], "O198": [-2.1, 3.48, -2.57], "Si126": [4.55, -1.55, 0.3], "O91": [3.96, 1.64, -2.56], "O109": [0.17, 0.81, -4.65], "O161": [3.98, -2.74, -0.68], "O77": [2.94, -3.37, -3.03], "O61": [4.66, 2.96, 1.38], "O106": [2.68, -0.11, -5.0], "O69": [2.54, 2.79, -4.27], "Zr39": [0.71, 2.06, -9.1], "O105": [-1.41, 0.72, -9.35]}, "top, those over 0.1 Å from the start": {"H227": [0.0, 0.0, 0.0], "O162": [-0.35, -0.92, -0.11], "H226": [1.33, 0.67, -0.6], "Si154": [-1.2, -1.45, 1.25], "Zr24": [1.81, -1.17, -1.03], "O197": [-0.5, -0.64, 2.43], "O114": [-1.71, 1.01, -1.71], "O207": [-2.17, 1.37, 0.79], "O80": [0.68, -0.43, -2.65], "O44": [-2.76, -1.22, 1.02], "O72": [3.1, -0.88, 0.42], "O46": [0.25, 3.19, 0.65], "Zr3": [-1.26, -0.69, -2.96], "O206": [-0.88, -2.98, 1.3], "O49": [1.94, 1.83, 2.07], "O195": [3.16, -0.67, -2.44], "Zr20": [2.01, 1.01, -3.46], "Si126": [4.52, -1.63, 0.35], "O109": [0.44, 0.91, -4.9], "O161": [4.3, -2.94, -0.56], "O106": [2.81, -0.12, -4.97], "O69": [2.6, 2.85, -4.37], "O105": [-1.53, 0.66, -9.39]}, "end, those over 0.1 Å from the start": {"H227": [2.9, 2.21, -0.12], "O162": [0.19, -0.97, 0.03], "H226": [2.46, 2.62, -0.57], "Zr24": [1.83, -1.38, -1.01], "O114": [-1.75, 0.99, -1.78], "O80": [0.75, -0.28, -2.38], "Zr40": [-0.96, 2.72, -0.86], "O44": [-2.42, -1.21, 0.78], "O72": [3.16, -0.59, 0.25], "O46": [0.15, 3.13, 0.73], "O206": [-0.73, -2.98, 1.38], "O191": [0.92, -3.23, -1.45], "O195": [3.15, -0.77, -2.64], "Zr20": [2.03, 0.89, -3.53], "Si126": [4.44, -1.58, 0.28], "O91": [3.86, 1.59, -2.63], "O109": [0.19, 0.67, -4.71], "O161": [3.87, -2.8, -0.66], "O77": [3.02, -3.53, -3.13], "O106": [2.72, -0.15, -5.11], "Zr39": [0.8, 2.09, -9.06], "O105": [-1.58, 0.56, -9.39]}}, "other_routes_in_r²SCAN": ["Its top lies 0.66 eV over the given one's.", "Its start relaxed to quite another structure."], "run_times": ["r²SCAN relaxation in our DFT code (225 atoms): 62 s on 16 vCPUs (AMD EPYC).", "r²SCAN single point with a search for lower states in our DFT code (225 atoms): 164 s on 16 vCPUs (AMD EPYC).", "sketches of the reaction's routes from a model of springs: 4 s on 2 vCPUs (AMD EPYC).", "searches for saddles and their ends with a learned potential, and not DFT (226 atoms): 35 s on one shared H100.", "r²SCAN single point in our DFT code, 4 runs (226 atoms): 38 to 80 s each on 16 vCPUs (AMD EPYC, AMD EPYC 9R45, Intel Xeon).", "r²SCAN relaxation of a reaction's end in our DFT code, 8 runs (226 atoms): 168 to 1,975 s each on 16 vCPUs (Intel Xeon).", "r²SCAN elastic band in our DFT code, 2 runs (226 atoms): 1,098 to 2,674 s each on 16 vCPUs (AMD EPYC).", "r²SCAN single point with a search for lower states in our DFT code, 3 runs (226 atoms): 14 to 19 s each on one H100.", "HSE06 relaxation in our DFT code (225 atoms): 460 s on 16 vCPUs (AMD EPYC).", "HSE06 single point with a search for lower states in our DFT code (225 atoms): 636 s on 32 vCPUs (AMD EPYC).", "HSE06 relaxation of a reaction's end in our DFT code, 2 runs (226 atoms): 24 to 27 s each on one H100.", "HSE06 elastic band in our DFT code (226 atoms): 220 s on one H100.", "HSE06 single point with a search for lower states in our DFT code, 3 runs (226 atoms): 39 to 47 s each on one H100.", "HISS single point with a search for lower states in our DFT code, 3 runs (226 atoms): 55 to 65 s each on one H100.", "HISS single point with a search for lower states in our DFT code (225 atoms): 663 s on 32 vCPUs (AMD EPYC).", "r²SCAN displacements of hydrogen in our DFT code, 3 runs (226 atoms): 211 to 346 s each on 16 vCPUs (AMD EPYC, Intel Xeon)."]}